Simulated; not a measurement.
{"formula": "Al4SnSe7", "space_group": "Pc", "property": "point defect", "of": {"defect": "Se on Sn's site"}, "method": {"name": "HSE06 supercell at one k-point, with the atoms held where r²SCAN+rVV10 left them after a search in PBEsol, and corrected for its size", "program": "VASP 6.6.1, with our DFT code for the band gap and the permittivities, and pydefect 0.10.1 for the correction"}, "notes": ["Charges from +2 to −4 were calculated, in a supercell of 48 atoms whose images lie 10.1 Å apart. There, at one mean-value k-point, away from Γ, VASP relaxed 28 defect structures with PBEsol, and then, with r²SCAN+rVV10, the best at each charge that the defect held. A relaxation stops, often at its first step in the second functional, once it is predicted to gain under 4 meV more in the first or 8 meV in the second, and that gain is counted. One that runs out of steps may have up to 50 meV left. The size correction (after Kumagai and Oba) uses a static permittivity of 7.3 to 19.4 by axis.", "The remaining notes are on the crystal's structure and ground state.", "The gap in r²SCAN+rVV10 is typically 20 to 30% too narrow, by our tests."], "caution": "Some of these results are doubtful; see the notes after them.", "values": {"host_band_gap_eV": 3.21, "stable_charges": [2, 1, 0, -2, -4], "further_charges_may_be_stable": true, "transition_levels": [{"charges": "+2/+1", "above_valence_band_eV": 0.38, "below_conduction_band_eV": 2.83}, {"charges": "+1/0", "above_valence_band_eV": 0.61, "below_conduction_band_eV": 2.6}, {"charges": "0/-2", "above_valence_band_eV": 1.51, "below_conduction_band_eV": 1.7}, {"charges": "-2/-4", "above_valence_band_eV": 2.59, "below_conduction_band_eV": 0.62}]}, "structure": {"cell": {"a": 7.597, "b": 6.685, "c": 13.022, "beta": 106.45}, "sites": [["Al", "2a", 0, 0.0598, 0], ["Al", "2a", 0.2489, 0.4235, 0.5067], ["Al", "2a", 0.3708, 0.2467, 0.2404], ["Al", "2a", 0.5041, 0.0722, 0.0025], ["Sn", "2a", 0.8457, 0.3657, 0.1917], ["Se", "2a", 0.0914, 0.0582, 0.1922], ["Se", "2a", 0.2144, 0.2437, 0.9266], ["Se", "2a", 0.3669, 0.4165, 0.693], ["Se", "2a", 0.4807, 0.2654, 0.4364], ["Se", "2a", 0.6058, 0.053, 0.1946], ["Se", "2a", 0.7304, 0.2618, 0.9534], ["Se", "2a", 0.958, 0.2732, 0.4354]], "relaxed_in": "r²SCAN+rVV10", "starting_structure": "a guess, made by putting other elements into another crystal's structure, and relaxing or resizing it with learned potentials"}, "ground_state": {"method": "r²SCAN+rVV10", "program": "our DFT code", "energy_above_hull_meV_per_atom": 0, "magnetic_order": "none"}, "notes_on_the_results": {"notes": ["VASP then ran HSE06 on seven of the defect's structures and on the perfect cell, with the atoms held. Those are the states that were stable in r²SCAN or might become so, and the hybrid hasn't tested any other charge. The valence-band top is the perfect cell's highest level, moved by r²SCAN's step from its k-point to the true top, and the gap of 3.2 eV is HSE06's by our DFT code. These values leave out spin–orbit coupling, which narrows the ground state's gap by 0.07 eV.", "As the Fermi level rises through the gap, the defect's charge goes from +2 to +1, then 0, then −2, then −4. (+2/+1) lies 0.38 eV above the valence-band top and 2.83 eV below the conduction-band bottom. (+1/0) lies 0.61 eV above the valence-band top and 2.60 eV below the conduction-band bottom. (0/−2) lies 1.51 eV above the valence-band top and 1.70 eV below the conduction-band bottom. It takes more than one electron at once, but there the charge −1 lies 0.04 eV higher, so near that a negative U isn't shown. (−2/−4) lies 2.59 eV above the valence-band top and 0.62 eV below the conduction-band bottom. It takes more than one electron at once (negative U), and there the charge −3 lies 0.30 eV higher.", "Counting from the valence-band top, the study from r²SCAN+rVV10's energies, in the same gap, has (+2/+1) at 0.32 eV; (+1/0) at 0.62 eV; (0/−1) at 1.43 eV; (−1/−2) at 1.45 eV; (−2/−4) at 2.50 eV.", "At a charge of +2, it has 4 Se at 2.47 to 2.75 Å, where Sn had 4 Se at 2.78 to 3.11 Å, and lies 0.7 Å off the site, and one Se atom has moved 0.8 Å towards the defect's site. At a charge of +1, with one unpaired electron and 83% of the atoms' spin on two Se, it has 3 Se at 2.40 to 2.74 Å, where Sn had 4 Se at 2.78 to 3.11 Å (of which 1 Se is now 2.99 Å away), and lies 0.6 Å off the site. At a charge of 0, it has 3 Se at 2.46 to 2.97 Å and 1 Al at 2.79 Å, where Sn had 4 Se at 2.78 to 3.11 Å (of which 2 Se are now 3.89 to 4.42 Å away), and lies 1.6 Å off the site. At a charge of −2, it has 2 Al at 2.41 to 2.90 Å and 1 Se at 2.41 Å, where Sn had 4 Se at 2.78 to 3.11 Å (of which 3 Se are now 3.81 to 3.95 Å away), and lies 1.8 Å off the site, and 2 Se atoms have moved 0.7 to 0.9 Å away from the defect's site. At a charge of −4, it has 3 Al at 2.38 to 2.59 Å, where Sn had 4 Se at 2.78 to 3.11 Å (of which 4 Se are now 3.44 to 4.48 Å away), and lies 2.1 Å off the site, and one Se atom has moved 1.5 Å away from the defect's site.", "At a charge of +2 and −4 at least one starting structure didn't settle, or rearranged the whole cell, and is left out.", "At a charge of −4 it has moved so far that it is really an interstitial beside a vacancy. Only the nearest neighbours are listed, so longer bonds may be left out.", "The charge +1 is stable by only 0.11 eV, which is within this method's error, so it may not be stable at all. In the study in r²SCAN, the last hole at a charge of +2 is bound hardly more deeply, if at all, than one that traps itself in the perfect crystal, which gains perhaps 0.23 eV with its self-interaction avoided. So it may belong or pass to the host, and that charge may not be stable. HSE06 often makes so wide a gap too narrow, by a few tenths of an eV or, in the widest, by over 2 eV, so levels may lie further from one edge or both than is given, and one just inside the true gap may be missed."], "on_the_method": {"known_error": "This sort of defect wasn't checked systematically, but donors' levels deeper than 0.1 eV were 0.3 eV from measured ones on average, and anion vacancies' 0.5 eV."}}, "run_times": {"this_property": ["Our DFT code, r²SCAN single point (24 atoms, 18 k-points): 26 s on 4 vCPUs (AMD EPYC).", "Our DFT code, r²SCAN single point (24 atoms, 72 k-points): 26 s on 16 vCPUs (AMD EPYC).", "Our DFT code, r²SCAN single point with band energies, 5 runs (24 atoms): from 15 s (18 k-points, bands at 8 k-points) to 51 s (18 k-points, bands at 69 k-points) on 16 vCPUs (AMD EPYC), summing to 2.4 min.", "Our DFT code, HSE06 single point with band energies (24 atoms, 18 k-points, bands at 5 k-points): 4.8 min on 32 vCPUs (AMD EPYC).", "Our DFT code, r²SCAN DFPT Γ-point phonons, permittivity and Born charges with their ground state (24 atoms, 18 k-points, further k-points of its own for the field's response): 2.7 min on 16 vCPUs (AMD EPYC).", "Our DFT code, r²SCAN DFPT Γ-point phonons with their ground state (24 atoms, 60 k-points): 3.5 min on 16 vCPUs (AMD EPYC).", "pydefect, finite-size charge corrections, 35 runs: 2 to 3 s each on 4 vCPUs, summing to 80 s.", "Its runs, timed or not, include those on the perfect crystal, and the semilocal search for the defect's structures."]}}